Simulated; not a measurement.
{"formula": "NiPTe", "space_group": "Pbcn", "property": "relaxed structure and formation energy", "method": {"name": "r²SCAN+rVV10", "program": "dft", "known_error": "On layered crystals in our tests, it missed measured formation enthalpies by 0.08 eV per atom and volumes by 1.9% on average. Its competing phases and elements may have used any of our builds. Put on one zero, their energies agreed within 0.13 meV per atom in nine of ten, but about one magnetic run in fifty ended in another state."}, "notes": ["The values with spin–orbit coupling rest on a further run, with no atom moved. All the others leave it out.", "The hull is built from a list of measured and predicted phases of these elements, in the same method. Most of those were relaxed by a learned potential and then loosely by DFT, which in a few left the potential's cell as it was.", "In our tests the cohesive energies of 22 transition metals missed by 0.4 eV per atom on average, and a compound carries its elements' errors in proportion.", "The states at the Fermi level are averaged over about 0.1 eV."], "structure": {"cell": {"a": 12.8, "b": 5.94, "c": 5.936}, "sites": [["Ni", "8d", 0.1333, 0.2148, 0.1209], ["P", "8d", 0.0838, 0.1003, 0.7837], ["Te", "8d", 0.1651, 0.3787, 0.5075]], "relaxed_in": "r²SCAN+rVV10", "before_relaxation": {"source": "a guess, made by putting other elements into a known structure and scaling its cell", "space_group": "Pbcn", "cell": {"a": 14.017, "b": 6.013, "c": 6.04}, "sites": [["Ni", "8d", 0.1106, 0.241, 0.1538], ["P", "8d", 0.0791, 0.1243, 0.785], ["Te", "8d", 0.1564, 0.3658, 0.5389]]}}, "values": {"formation_energy_eV_per_atom": -0.212, "energy_above_hull_meV_per_atom": 137, "cohesive_energy_eV_per_atom": 3.87, "band_gap_eV": 0.0, "states_at_fermi_level_per_eV_per_atom": 0.27, "unenhanced_sommerfeld_coefficient_mJ_per_K2_per_mol_of_atoms": 0.64, "density_g_per_cm3": 6.4, "volume_Å3_per_atom": 18.8, "magnetic_order": "none", "formation_energy_with_spin_orbit_eV_per_atom": -0.207, "band_gap_with_spin_orbit_eV": 0.0, "states_at_fermi_level_with_spin_orbit_per_eV_per_atom": 0.27, "dimensions_of_bonding": 3, "is_polar": false, "nearest_neighbours_Å": {"P–P": 2.18, "Ni–P": 2.2, "Ni–Te": 2.53}, "neighbours": {"Ni": "2 P at 2.20 and 2.21 Å (93° apart) and 3 Te (1 at 2.53, 1 at 2.54 and 1 at 2.72 Å) [NiP₂Te₃ square pyramid]", "P": "1 P at 2.18 Å, 2 Ni at 2.20 and 2.21 Å and 1 Te at 2.55 Å", "Te": "3 Ni (1 at 2.53, 1 at 2.54 and 1 at 2.72 Å) and 1 P at 2.55 Å"}, "shortest_distances_of_other_pairs_Å": {"Ni–Ni": 3.74}, "lowest_mixture_of_other_formulas": [{"formula": "NiTe2", "space_group": "P-3m1", "share_of_atoms": 0.5, "formation_energy_eV_per_atom": -0.245, "structure_is_from": "the Materials Project"}, {"formula": "NiP2", "space_group": "Pnnm", "share_of_atoms": 0.5, "formation_energy_eV_per_atom": -0.453, "structure_is_by_analogy": true}], "energy_above_that_mixture_meV_per_atom": 137}, "notes_on_the_results": {"notes": ["DFT reaches this structure both by itself and after a learned potential has taken the relaxation's first steps. No distortion of lower symmetry was looked for, except any that an order of spins or orbitals brings, so the crystal may be unstable against one.", "The crystal's strongest bonds, judged by their lengths, formed layers before its relaxation, and now form a three-dimensional network. A bond that joins them, Ni–Te, has shortened from 3.40 to 2.72 Å.", "The formation energy is relative to ferromagnetic fcc Ni, black P (measured enthalpies usually start from red P or else from white P, which lies higher) and trigonal Te.", "The NiP₂ in the mixture lies 33 meV per atom below a measured form, which is in space group C2/c (COD 1526196).", "Another structure of this formula, one built by analogy with a form of NiPS, in space group P2_13, lies 9 meV per atom above the crystal.", "No lower state came from starting with parallel spins."]}, "run_times": {"relaxation_and_ground_state": ["The learned potential PET-OMat, first guess at the structure, which DFT may not use (24 atoms): 8 s on 4 vCPUs (AMD EPYC).", "r²SCAN+rVV10 single point, 5 runs (24 atoms): from 14 s (72 k-points, light settings) to 26 s (196 k-points) on 16 vCPUs (Intel Xeon), summing to 1.7 min.", "r²SCAN+rVV10 single point (24 atoms, 18 k-points, spin-polarised): 45 s on 4 vCPUs (Intel Xeon).", "r²SCAN+rVV10 relaxation, 3 runs (24 atoms): from 18 s (48 k-points, 2 steps) to 43 s (100 k-points, 7 steps) on 16 vCPUs (Intel Xeon), summing to 1.7 min.", "r²SCAN+rVV10 single point with band energies (24 atoms, 100 k-points, bands at 130 k-points): 78 s on 16 vCPUs (Intel Xeon).", "r²SCAN+rVV10 single point with density of states (24 atoms, 75 k-points, 600-point k-mesh for the density of states): 45 s on 16 vCPUs (Intel Xeon).", "r²SCAN+rVV10+SOC single point with density of states (24 atoms, 75 k-points, 600-point k-mesh for the density of states): 3.0 min on 16 vCPUs (Intel Xeon).", "Together these used 2.3 vCPU-hours."]}}